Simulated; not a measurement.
{"formula": "RbOsO4", "space_group": "I4_1/a", "property": "band gap", "method": {"name": "HSE06, without phonons or spin–orbit coupling", "program": "dft", "known_error": "We have no test on such magnets, and in our tests on 44 magnetic insulators of 3d metals HSE06 missed the measured gap by 0.7 eV on average."}, "notes": ["In our tests on eight semiconductors of Ru or Ir, HSE06's gaps were 0.3 eV wider than measured on average, and r²SCAN's were the nearer in six.", "Spin–orbit coupling, which is left out, may change this gap.", "An atomic sphere holds only a third to three quarters of a 4d or 5d ion's spin.", "Coordinates of k are in the reciprocal axes of the conventional cell.", "The remaining notes are on the crystal's structure and ground state.", "r²SCAN can choose the wrong magnetic order, or give one to a crystal that really has none."], "caution": "Some of these results are doubtful; see the notes after them.", "structure": {"origin_choice": 2, "cell": {"a": 5.934, "c": 12.884}, "sites": [["Rb", "4a", 0, 0.25, 0.125], ["Os", "4b", 0, 0.25, 0.625], ["O", "16f", 0.1226, 0.0303, 0.6946]], "relaxed_in": "r²SCAN", "starting_structure": "a calculated one, made by putting other elements into a structure from the Materials Project or the Crystallography Open Database and relaxing it with the learned potential PET-OMat"}, "values": {"band_gap_eV": 1.8, "gap_type": "indirect", "valence_top_at": "zone-boundary point k = (0.5, 0, 0.5)", "conduction_bottom_at": "zone-boundary point k = (0, 0, 1)", "least_direct_gap_eV": 1.94, "least_direct_gap_at": "zone-boundary point k = (0, 0, 1)", "band_gap_with_spin_orbit_eV": null, "sizes_of_the_largest_moments_within_atomic_spheres_μB": {"Os": 0.32}}, "ground_state": {"method": "r²SCAN", "program": "dft", "energy_above_hull_meV_per_atom": 0, "band_gap_eV": 0.51, "band_gap_with_spin_orbit_eV": 0.5, "magnetic_order": "antiferromagnetic"}, "notes_on_the_results": {"notes": ["HSE06 can hold up moments and open a false gap in a compound of a 4d or 5d metal that is really a metal, as many ruthenates and molybdates are.", "HSE06 with spin–orbit coupling isn't set up here for magnets. The change that the coupling makes in r²SCAN would leave a gap of 1.79 eV, but what it does to this partly filled shell there needn't hold in HSE06."]}, "run_times": {"this_property": ["HSE06 single point with band energies (12 atoms, 32 k-points, bands at 3 k-points, spin-polarised): 49 s on 16 vCPUs (Intel Xeon)."]}}